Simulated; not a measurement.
{"formula": "CaNp(PO4)2", "space_group": "C2", "property": "magnetic ordering temperature, exchange couplings and magnons", "method": {"name": "r²SCAN+U (U = 1 eV on Np) fit to collinear orders' energies, with a classical Monte Carlo", "program": "The DFT code and UppASD 6.0.2", "known_error": "Our tests had too few crystals with such spins to give its error."}, "notes": ["These values belong to the calculated collinear order, which may well not be the real one, and another order would have others.", "The couplings are from the energies of collinear orders, with the relaxed crystal held. 10 runs were made, in cells of up to 24 atoms. The k-meshes have 30 to 45 points.", "The Curie–Weiss temperature is much rougher than an ordering temperature, and can have the wrong sign where couplings compete.", "With the same couplings, quantum spins S would have mean-field and Curie–Weiss temperatures (S + 1)/S times as large as these classical ones.", "With a U the couplings and magnons may still be too strong. Classical spins order too low, which can hide that in the temperature.", "The remaining notes are on the crystal's structure and ground state.", "The ground state's moments on neptunium are the spins alone, without the orbital moments that spin–orbit coupling brings. The real moments on neptunium, and their order, may be quite different, or they may vanish.", "r²SCAN+U can choose the wrong magnetic order, or give one to a crystal that really has none."], "caution": "Some of these results are doubtful; see the notes after them.", "structure": {"cell": {"a": 7.603, "b": 5.118, "c": 7.871, "beta": 90.07}, "sites": [["Ca", "2a", 0, 0, 0], ["Np", "2b", 0, 0.981, 0.5], ["P", "4c", 0.1161, 0.4339, 0.7477], ["O", "4c", 0.0421, 0.2431, 0.2646], ["O", "4c", 0.0564, 0.7218, 0.7329], ["O", "4c", 0.211, 0.3778, 0.9114], ["O", "4c", 0.2189, 0.3632, 0.5817]], "relaxed_in": "r²SCAN+U (U = 1 eV on Np)", "starting_structure": "a calculated one from the Open Quantum Materials Database"}, "values": {"curie_temperature_K": null}, "ground_state": {"method": "r²SCAN+U", "program": "dft", "energy_above_hull_meV_per_atom": 36, "magnetic_order": "ferromagnetic", "kind_of_order_is_decided_in_this_method": false}, "notes_on_the_results": {"notes": ["Because of the f moments of Np, none of the figures below is given as a value.", "They are fitted to E = −Σ J e·e over pairs of unit vectors, so a positive J favours parallel spins. There are 4 couplings, out to 9.1 Å, which take in those of longer bonds. Of the couplings, 1 is too small to tell from none, and taken as none. The fit has no separate term for 3 bonds within that reach, the shortest at 7.60 Å, so their couplings are either missing or taken in by others. The fit misses the energies by 0.00 meV per spin, where those energies span 1.4 meV per spin. The spins are Np 3.0 μB, by the orders' net moments. Spin–orbit coupling is left out, and the functional describes the f moments of Np badly, so what follows may be far from the truth.", "The chief couplings in meV, each with the first atom's number of such neighbours: Np–Np +0.35 (4 at 4.58 Å), +0.13 (2 at 5.12 Å), 0.00 (4 at 9.10 Å).", "All of one atom's couplings add up to: Np +1.64 meV.", "In the model this order is stable against every small turn, so no spiral, canting or other order lies lower.", "In a classical Monte Carlo (UppASD) it orders at 3.2 K, against 6.4 K in mean field. In one direction its order has next to no stiffness, since its layers or chains are hardly coupled or since couplings cancel, and a lone layer or chain of such spins never quite orders. So the Monte Carlo's figure is only an estimate: the temperature at which the order spreads across the finite sample that was simulated, or across one of its layers. Whether and where the real crystal orders would depend on its anisotropy and on quantum fluctuations, which are left out. The Curie–Weiss temperature is +6.4 K for these classical spins.", "Magnons, by UppASD's linear spin-wave theory without anisotropy: their band is 1.9 meV wide, and the stiffness D of ħω = Dq² is 1.7 meV Å², the geometric mean of three principal values that run from 0.13 to 6.7. That is an exchange stiffness A of 0.01 pJ/m.", "The remaining notes are on the crystal's structure and ground state.", "The crystal lies 36 meV per atom above another structure of this formula, one from the Materials Project in space group P-1.", "The magnetic order is undecided, since the lowest states are too close to rank with confidence."]}, "run_times": {"this_property": ["r²SCAN+U single point, 8 runs (24 atoms, spin-polarised): from 15 s (36 k-points) to 86 s (45 k-points) on 16 vCPUs (Intel Xeon), summing to 5.5 min.", "r²SCAN+U single point, 2 runs (24 atoms, 30 k-points, spin-polarised): 96 s to 2.0 min each on 4 vCPUs (Intel Xeon).", "UppASD, classical Heisenberg Monte Carlo temperature scan with the model's ground state and spin waves (1 spin and 5 couplings per cell, supercells of some thousands of spins): 25 s on 16 vCPUs (AMD EPYC).", "Together these used 1.8 vCPU-hours."]}}